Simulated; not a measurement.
{"formula": "VPd5Cu2", "space_group": "I4/mmm", "property": "relaxed structure and formation energy", "method": {"name": "r²SCAN", "program": "dft", "known_error": "On magnetic metals in our tests, it missed measured formation enthalpies by 0.08 eV per atom and volumes by 2% on average. Its competing phases and elements may have used any of our builds. Put on one zero, their energies agreed within 0.13 meV per atom in nine of ten, but about one magnetic run in fifty ended in another state."}, "notes": ["A learned potential took the relaxation's first steps, and DFT finished it. No distortion of lower symmetry was looked for, except any that an order of spins or orbitals brings, so the crystal may be unstable against one.", "The hull is built from a list of measured and predicted phases of these elements, in the same method. Most of those were relaxed by a learned potential and then loosely by DFT, which in a few left the potential's cell as it was.", "In our tests the cohesive energies of 22 transition metals missed by 0.4 eV per atom on average, and a compound carries its elements' errors in proportion.", "The states at the Fermi level are averaged over about 0.1 eV.", "A label such as Pd1 counts that element's sites, in the structure's order.", "The formation energy is relative to bcc V, fcc Pd (ferromagnetic in r²SCAN, unlike the real metal; the moments lower that metal by about 10 meV per Pd atom) and fcc Cu.", "Our list of phases has no other structure of this formula, so none was compared.", "r²SCAN can give a metal moments that are too large, or that the real one lacks, and can choose the wrong order."], "structure": {"cell": {"a": 3.925, "c": 14.435}, "sites": [["V", "2a", 0, 0, 0], ["Pd", "2b", 0, 0, 0.5], ["Pd", "8g", 0, 0.5, 0.1303], ["Cu", "4e", 0, 0, 0.2505]], "relaxed_in": "r²SCAN", "before_relaxation": {"source": "a guess, made by putting other elements into a known structure and scaling its cell", "space_group": "I4/mmm", "cell": {"a": 3.852, "c": 15.033}, "sites": [["V", "2a", 0, 0, 0], ["Pd", "2b", 0, 0, 0.5], ["Pd", "8g", 0, 0.5, 0.122], ["Cu", "4e", 0, 0, 0.2517]]}}, "values": {"formation_energy_eV_per_atom": -0.201, "energy_above_hull_meV_per_atom": 0, "cohesive_energy_eV_per_atom": 4.32, "band_gap_eV": 0.0, "states_at_fermi_level_per_eV_per_atom": 0.6, "unenhanced_sommerfeld_coefficient_mJ_per_K2_per_mol_of_atoms": 1.42, "density_g_per_cm3": 10.6, "volume_Å3_per_atom": 13.9, "magnetic_order": "antiferromagnetic", "kind_of_order_is_decided_in_this_method": true, "net_moment_μB_per_formula_unit": 0.0, "dimensions_of_bonding": 3, "is_polar": false, "nearest_neighbours_Å": {"Pd–Cu": 2.61, "Pd–Pd": 2.72, "V–Pd": 2.72}, "neighbours": {"V": "12 Pd (8 at 2.72 and 4 at 2.78 Å) [cuboctahedron]", "Pd1": "8 Pd at 2.72 Å and 4 V at 2.78 Å [cuboctahedron]", "Pd2": "4 Cu (2 at 2.61 and 2 at 2.62 Å), 2 V at 2.72 Å and 6 Pd (2 at 2.72 and 4 at 2.78 Å) [cuboctahedron]", "Cu": "8 Pd (4 at 2.61 and 4 at 2.62 Å) and 4 Cu at 2.78 Å [cuboctahedron]"}, "shortest_distances_of_other_pairs_Å": {"V–Cu": 3.62, "V–V": 3.93}, "lowest_mixture_of_other_formulas": [{"formula": "PdCu", "space_group": "Pm-3m", "share_of_atoms": 0.5, "formation_energy_eV_per_atom": -0.124, "structure_is_from": "the Materials Project"}, {"formula": "VPd3", "space_group": "I4/mmm", "share_of_atoms": 0.5, "formation_energy_eV_per_atom": -0.278, "structure_is_from": "the Materials Project"}], "energy_above_that_mixture_meV_per_atom": 0}, "notes_on_the_results": {"notes": ["The electrons can settle in several states here, whose bands differ. The runs for the bands were checked against the state that gives the energy, by their energy and their gap on its k-mesh.", "A further start on the same structure and k-points, with the DFT code's light search for a lower state, ended at the same energy. That search tries few states, and is no full test of this one's stability, so there may be a lower one, with other bands."]}, "run_times": {"relaxation_and_ground_state": ["The learned potential PET-OMat, first guess at the structure, which DFT may not use (8 atoms): 7 s on 4 vCPUs (Intel Xeon).", "r²SCAN single point, 7 runs: from 7 s (8 atoms, 72 k-points, spin-polarised) to 49 s (8 atoms, 800 k-points, spin-polarised) on 4 vCPUs (Intel Xeon), summing to 2.9 min.", "r²SCAN single point, 3 runs (16 atoms, spin-polarised): from 14 s (200 k-points, light settings) to 2.0 min (400 k-points) on 16 vCPUs, summing to 2.8 min.", "r²SCAN relaxation (8 atoms, 400 k-points, spin-polarised, 8 steps): 39 s on 16 vCPUs (Intel Xeon).", "r²SCAN single point (16 atoms, 400 k-points, spin-polarised): 9.0 min on 32 vCPUs (Intel Xeon).", "r²SCAN single point with band energies, 3 runs (16 atoms, 400 k-points, bands at 190 k-points, spin-polarised): 3.0 to 3.9 min each on 16 vCPUs (Intel Xeon), summing to 10 min.", "r²SCAN single point with band energies (16 atoms, 400 k-points, bands at 190 k-points, spin-polarised): 6.9 min on 32 vCPUs (Intel Xeon).", "r²SCAN single point with a light search for a lower state (16 atoms, 400 k-points, spin-polarised): 3.7 min on 16 vCPUs (Intel Xeon).", "Together these used 13 vCPU-hours."]}}